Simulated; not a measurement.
{"formula": "Sr2AgSbO6", "space_group": "P2_1/c", "property": "lattice thermal conductivity", "of": {"temperature_K": 300}, "method": {"name": "the phonons' Boltzmann equation with three-phonon, four-phonon and isotope scattering, and wave-like tunnelling between branches, on forces from r²SCAN", "program": "The DFT code, phono3py 4.13 and FourPhonon 1.3, with our own scripts for the force constants", "known_error": "In our test of r²SCAN near 300 K on 44 crystals that are bonded in three dimensions, it lay typically 13% above single crystals' measured values and 50% above polycrystals', and one in ten was off by a factor of 2."}, "notes": ["The crystal is taken as perfectly ordered, and any mixing of its elements on one kind of site, as in a solid solution, would usually lower the conductivity, and greatly if their masses differ widely.", "The conductivity is a mean over directions, for the perfect lattice as it is at 0 K, whether or not that survives to this temperature.", "The force constants were fitted to the forces in 70 randomly displaced supercells, with Born charges found by perturbation theory with r²SCAN.", "The strongest bonds set the cubic forces' share, which says little of a loosely held atom.", "The carriers' medians are weighted by the heat that each mode carries, and that of the free path needn't be the product of the other two. These medians follow whichever modes still carry the heat, so more scattering can raise them.", "Branches are counted from the lowest at each wavevector.", "The phonons' mesh has 405 wavevectors, and a listed mode's share of the heat is that of all its equivalent wavevectors together. The modes nearest Γ also stand for the longer waves that the mesh misses, so their shares, and those of the lowest frequencies, depend on the mesh.", "Tunnelling between branches is in the conductivity, and is left out of the shares of the heat and of the medians.", "An element's sites are numbered in the order in which the structure lists them.", "Wavevectors q are in the reciprocal axes of the conventional cell.", "The values leave out spin–orbit coupling.", "The remaining notes are on the crystal's structure and ground state.", "In our tests on oxides and fluorides of Cu or Ag that is beyond divalent, the gap in r²SCAN was typically 45 to 65% narrower than HSE06's, which may itself be too wide."], "structure": {"cell": {"a": 5.26, "b": 5.475, "c": 10.874, "beta": 115.37}, "sites": [["Ag", "2a", 0, 0, 0], ["Sr", "4e", 0.2836, 0.0154, 0.7586], ["Sb", "2d", 0.5, 0, 0.5], ["O", "4e", 0.2238, 0.0053, 0.3114], ["O", "4e", 0.2971, 0.7414, 0.0672], ["O", "4e", 0.3227, 0.2351, 0.067]], "relaxed_in": "r²SCAN", "starting_structure": "a calculated one from the Alexandria database"}, "values": {"conductivity_W_per_m_K": 4.4, "conductivity_by_axis_W_per_m_K": {"a": 5.2, "b": 4.4, "c": 4.0}, "principal_conductivities_W_per_m_K": [3.7, 4.4, 5.2], "isotopically_pure_conductivity_W_per_m_K": 4.4, "conductivity_in_100_nm_grains_W_per_m_K": 3.5, "conductivity_by_axis_within_one_100_nm_grain_W_per_m_K": {"a": 4.0, "b": 3.5, "c": 2.9}, "frequency_below_which_heat_is_carried_in_100_nm_grains_cm-1": {"50%": 68, "90%": 215}, "percent_of_heat_by_the_lowest_three_branches_in_100_nm_grains": 48, "lattice_thermal_diffusivity_mm2_per_s": 1.9, "isochoric_heat_capacity_MJ_per_m3_K": 2.35, "heat_carriers": {"median_free_path_nm": 25, "median_speed_km_per_s": 2.7, "median_lifetime_ps": 7.6, "percent_of_heat_capacity_that_carries_half_the_heat": 1.3}, "frequency_below_which_heat_is_carried_cm-1": {"50%": 58, "90%": 178}, "percent_of_heat_by_frequency_cm-1": {"0 to 50": 41, "50 to 100": 37, "100 to 150": 8, "150 to 200": 5, "200 to 250": 3, "250 to 300": 1, "over 300": 5}, "percent_of_heat_by_branch": {"1": 28, "2": 19, "3": 8, "4": 12, "5": 7, "6": 4, "7 to 60": 22}, "modes_that_carry_the_most_heat": [{"branch": 4, "at": "q = (1/9, 1/9, −1/5)", "equivalent_wavevectors": 4, "frequency_cm-1": 55, "speed_km_per_s": 5.6, "lifetime_ps": 12, "percent_of_heat": 2.3}, {"branch": 2, "at": "q = (0, 1/9, 0)", "equivalent_wavevectors": 2, "frequency_cm-1": 24, "speed_km_per_s": 3.5, "lifetime_ps": 38, "percent_of_heat": 1.6}, {"branch": 2, "at": "q = (1/9, 1/9, −1/5)", "equivalent_wavevectors": 4, "frequency_cm-1": 32, "speed_km_per_s": 3.2, "lifetime_ps": 26, "percent_of_heat": 1.6}, {"branch": 1, "at": "q = (1/9, 1/9, −1/5)", "equivalent_wavevectors": 4, "frequency_cm-1": 27, "speed_km_per_s": 2.8, "lifetime_ps": 34, "percent_of_heat": 1.6}, {"branch": 2, "at": "q = (0, 1/9, 1/5)", "equivalent_wavevectors": 4, "frequency_cm-1": 29, "speed_km_per_s": 3.1, "lifetime_ps": 28, "percent_of_heat": 1.5}, {"branch": 1, "at": "q = (1/9, 0, 1/5)", "equivalent_wavevectors": 2, "frequency_cm-1": 24, "speed_km_per_s": 4.1, "lifetime_ps": 34, "percent_of_heat": 1.4}, {"branch": 4, "at": "q = (0, 1/9, 1/5)", "equivalent_wavevectors": 4, "frequency_cm-1": 49, "speed_km_per_s": 5.5, "lifetime_ps": 7.9, "percent_of_heat": 1.3}, {"branch": 1, "at": "q = (1/9, 0, −1/5)", "equivalent_wavevectors": 2, "frequency_cm-1": 21, "speed_km_per_s": 3.0, "lifetime_ps": 40, "percent_of_heat": 1.3}], "heat_capacity_weighted_anharmonic_linewidth_percent_of_frequency": 2.5, "cubic_forces_at_classical_thermal_displacements_percent_of_harmonic": 17, "four_phonon_percent_of_heat_carrying_phonons_scattering": 11, "tunnelling_percent_of_conductivity": 9}, "ground_state": {"method": "r²SCAN", "program": "dft", "energy_above_hull_meV_per_atom": 46, "magnetic_order": "none"}, "notes_on_the_results": {"notes": ["The direction of the lowest principal value lies 1° from the normal to a and b.", "The conductivity would be 13% higher without four-phonon scattering, and 2% lower in the relaxation-time approximation.", "Our own correction for the longest sound waves, which phono3py's mesh samples poorly, gives 9% of the conductivity.", "The grains' walls are taken to scatter every phonon. The conductivity in grains includes 0.41 W/(m K) of tunnelling, which was calculated again with the walls' scattering added to the modes' widths. The values by axis within one grain include tunnelling.", "Tunnelling isn't calculated again for the mean values without four-phonon scattering and with one isotope of each element, but is held at 0.41 W/(m K).", "By the fitted force constants, the lowest optical mode at Γ is 31 cm⁻¹, moving the atoms mostly along b, with 69% of its kinetic energy on Sr and 31% on O (15% on O3 and 15% on O2); and the lowest mode of the waves that double the cell, at q = (0, 0, 1/2), is 31 cm⁻¹, moving the atoms mostly along b, with 52% of its kinetic energy on Sr, 20% on O, 14% on Sb and 14% on Ag. Under 40 cm⁻¹ the fit can be off by tens of cm⁻¹, and can hide a weak instability. A mode can be low because its atoms are heavy, so these shares needn't show which atom is held most loosely.", "A separate calculation of its harmonic spectrum, by frozen waves, found no imaginary mode at its own wavevectors."]}, "run_times": {"this_property": ["Drawing of randomly displaced supercells: 2 s on 4 vCPUs (Intel Xeon).", "r²SCAN single point, 74 runs: from 17 s (80 atoms, 8 k-points) to 67 s (80 atoms, 2×2×2 k-mesh) on 16 vCPUs (Intel Xeon), summing to 43 min.", "r²SCAN DFPT permittivity and Born charges with their ground state (20 atoms, 60 k-points, further k-points of its own for the field's response): 46 s on 16 vCPUs (Intel Xeon).", "phono3py and FourPhonon, phonon Boltzmann transport with three-phonon scattering and randomly sampled four-phonon processes, after a fit of force constants to given forces (20 atoms, 405 three-phonon q-points): 7.6 min on 16 vCPUs (AMD EPYC).", "Together these used 14 vCPU-hours."]}}